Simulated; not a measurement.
{"formula": "Y4ZrSi3", "space_group": "P-31m", "property": "Bader charges", "method": {"name": "r²SCAN, with Bader's analysis of the density", "program": "our DFT code", "known_error": "In our tests on over 100 crystals, our DFT code's and VASP's mean charges of an element differed by 0.01 e in the median, and by about 0.3 e at most, in perchlorates, where our DFT code's match a calculation with all the electrons."}, "notes": ["Sites are numbered by element in the order of the structure's list, and are given only where an element's atoms differ by 0.05 e or more.", "A Bader charge is not an oxidation state: in a salt it's usually smaller, and in an alloy it also counts how the atoms share the space.", "Our own script averages the atoms' charges, and gives any maximum of the density on a bond between two like atoms of a non-metal or metalloid to those atoms.", "Electrons between the atoms, as in an electride, count as an atom's unless the density has a maximum there."], "caution": "The crystal's structure or ground state is in some doubt; see the notes after the results.", "structure": {"cell": {"a": 8.347, "c": 6.223}, "sites": [["Y", "2c", "1/3", "2/3", 0], ["Y", "6k", 0.2455, 0, 0.2564], ["Zr", "2d", "1/3", "2/3", 0.5], ["Si", "6k", 0.3987, 0, 0.724]], "relaxed_in": "r²SCAN", "starting_structure": "a calculated one from the Materials Project"}, "values": {"mean_charges_e": {"Y": 1.44, "Zr": 1.18, "Si": -2.16}, "charges_of_unlike_sites_e": {"Y1": 1.5, "Y2": 1.42}, "mean_basin_volumes_Å3": {"Y": 18.0, "Zr": 17.1, "Si": 31.3}, "electrons_outside_the_atoms_per_formula_unit": 0.45}, "ground_state": {"method": "r²SCAN", "program": "our DFT code", "energy_above_hull_meV_per_atom": 38, "magnetic_order": "ferromagnetic", "kind_of_order_is_decided_in_this_method": false}, "notes_on_the_results": {"notes": ["The density has maxima away from the nuclei, whose 0.45 electrons per formula unit belong to no atom.", "The basins leave out 3% of the cell, where the density is under 0.001 electrons per bohr³ or belongs to no atom.", "The remaining notes are on the crystal's structure and ground state.", "DFT often gives a metal weak moments that the real one lacks, so this one's may not be real."]}, "run_times": {"this_property": ["Our DFT code, r²SCAN single point with Bader charges (16 atoms, 288 k-points, spin-polarised): 52 s on 16 vCPUs (AMD EPYC)."]}}